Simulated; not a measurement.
{"series": "Wurtzites with 2 Zn on cation sites and 2 Si on cation sites, in a cell of 48 formula units, stress-free", "what_changes": "the host", "about": "These values are gathered from the members' own records, and the series may have further members that aren't given here. A pair of members is compared in the methods that have both. The methods disagree on it if two put it in opposite orders, each by more than any stated margin, and it's otherwise too close to tell if one is within that margin. Signs are counted likewise. A percentage is null where the mean size is within the margin. Agreement between methods doesn't show that they're right.", "quantities": [{"quantity": "the rock salt phase's energy over the wurtzite phase's, in meV per formula unit", "methods_and_checks": ["DFT, from structures that the learned potential PET-MAD proposed. Each semilocal functional has its own relaxations, and any other method is a single point on those of r²SCAN+rVV10. Rock salt's cations are always quasi-random. The nearest checks against measurements follow, for r²SCAN+rVV10. The dopant's share past which rock salt is lower than wurtzite, against where it first appears in films: 33% off on 4 values (mark 25%). This missed our marks. It's 49% against 35 to 40% in AlScN, 37% against 58% in ZnMgO, and 19% against 30% in AlCrN."], "members": [{"member": "AlN", "r²SCAN+rVV10": 361.6, "r²SCAN": 403.5, "PBEsol": 267.1, "LDA": 254.8, "HSE06": 352.0}, {"member": "GaN", "r²SCAN+rVV10": 881.9, "r²SCAN": 936.3, "PBEsol": 843.5, "LDA": 863.2, "HSE06": 940.1}, {"member": "Al0.75Sc0.25N", "r²SCAN+rVV10": 202.2, "r²SCAN": 247.4, "PBEsol": 118.2, "LDA": 98.0, "HSE06": 207.2}, {"member": "Al0.67Sc0.33N", "r²SCAN+rVV10": 141.6, "r²SCAN": 187.4, "PBEsol": 67.2, "LDA": 44.9, "HSE06": 150.9}], "agreement": {"margin": 2.0, "all methods": {"on_each_member's_sign": {"agree": 4, "disagree": 0}, "on_each_pair's_order": {"agree": 6, "disagree": 0}}, "r²SCAN against r²SCAN+rVV10": {"on_each_member's_sign": {"agree": 4, "disagree": 0}, "on_each_pair's_order": {"agree": 6, "disagree": 0}, "mean_difference": 46.8, "mean_absolute_difference_as_percent_of_the_mean_size": 11.8, "mean_absolute_difference_in_changes_between_members_as_percent_of_their_mean_size": 1.6}, "PBEsol against r²SCAN+rVV10": {"on_each_member's_sign": {"agree": 4, "disagree": 0}, "on_each_pair's_order": {"agree": 6, "disagree": 0}, "mean_difference": -72.8, "mean_absolute_difference_as_percent_of_the_mean_size": 18.4, "mean_absolute_difference_in_changes_between_members_as_percent_of_their_mean_size": 7.5}, "LDA against r²SCAN+rVV10": {"on_each_member's_sign": {"agree": 4, "disagree": 0}, "on_each_pair's_order": {"agree": 6, "disagree": 0}, "mean_difference": -81.6, "mean_absolute_difference_as_percent_of_the_mean_size": 20.6, "mean_absolute_difference_in_changes_between_members_as_percent_of_their_mean_size": 11.4}, "HSE06 against r²SCAN+rVV10": {"on_each_member's_sign": {"agree": 4, "disagree": 0}, "on_each_pair's_order": {"agree": 6, "disagree": 0}, "mean_difference": 15.7, "mean_absolute_difference_as_percent_of_the_mean_size": 5.2, "mean_absolute_difference_in_changes_between_members_as_percent_of_their_mean_size": 8.7}}}, {"quantity": "the wurtzite phase's gap, in eV", "methods_and_checks": ["DFT, from structures that the learned potential PET-MAD proposed. Each semilocal functional has its own relaxations, and any other method is a single point on those of r²SCAN+rVV10. The gap counts a defect's level. The nearest checks against measurements follow. The HSE06 gap, against AlScN, AlBN, AlYN and ZnMgO films: 12% off on 13 values (mark 10%); the changes are 39% off; 7 of 8 go the right way. This missed our marks."], "members": [{"member": "AlN", "r²SCAN+rVV10": 4.36, "r²SCAN": 4.37, "PBEsol": 3.67, "LDA": 3.95, "HSE06": 5.18}, {"member": "GaN", "r²SCAN+rVV10": 2.22, "r²SCAN": 2.22, "PBEsol": 1.75, "LDA": 1.98, "HSE06": 3.15}, {"member": "Al0.75Sc0.25N", "r²SCAN+rVV10": 3.31, "r²SCAN": 3.34, "PBEsol": 2.89, "LDA": 2.87, "HSE06": 4.23}, {"member": "Al0.67Sc0.33N", "r²SCAN+rVV10": 3.31, "r²SCAN": 3.34, "PBEsol": 2.89, "LDA": 2.85, "HSE06": 4.2}], "agreement": {"margin": 0.03, "all methods": {"on_each_member's_sign": {"agree": 4, "disagree": 0}, "on_each_pair's_order": {"agree": 5, "disagree": 0, "too_close_to_tell": 1}}, "r²SCAN against r²SCAN+rVV10": {"on_each_member's_sign": {"agree": 4, "disagree": 0}, "on_each_pair's_order": {"agree": 5, "disagree": 0, "too_close_to_tell": 1}, "mean_difference": 0.0175, "mean_absolute_difference_as_percent_of_the_mean_size": 0.5, "mean_absolute_difference_in_changes_between_members_as_percent_of_their_mean_size": 1.7}, "PBEsol against r²SCAN+rVV10": {"on_each_member's_sign": {"agree": 4, "disagree": 0}, "on_each_pair's_order": {"agree": 5, "disagree": 0, "too_close_to_tell": 1}, "mean_difference": -0.5, "mean_absolute_difference_as_percent_of_the_mean_size": 15.2, "mean_absolute_difference_in_changes_between_members_as_percent_of_their_mean_size": 13.4}, "LDA against r²SCAN+rVV10": {"on_each_member's_sign": {"agree": 4, "disagree": 0}, "on_each_pair's_order": {"agree": 5, "disagree": 0, "too_close_to_tell": 1}, "mean_difference": -0.388, "mean_absolute_difference_as_percent_of_the_mean_size": 11.7, "mean_absolute_difference_in_changes_between_members_as_percent_of_their_mean_size": 10.7}, "HSE06 against r²SCAN+rVV10": {"on_each_member's_sign": {"agree": 4, "disagree": 0}, "on_each_pair's_order": {"agree": 5, "disagree": 0, "too_close_to_tell": 1}, "mean_difference": 0.89, "mean_absolute_difference_as_percent_of_the_mean_size": 27.0, "mean_absolute_difference_in_changes_between_members_as_percent_of_their_mean_size": 5.6}}}, {"quantity": "the barrier to uniform reversal by the layered hexagonal structure, in meV per formula unit", "methods_and_checks": ["DFT, from structures that the learned potential PET-MAD proposed. Each semilocal functional has its own relaxations, and any other method is a single point on those of r²SCAN+rVV10. A barrier is its top over the starting state, so it leaves out the larger climb from any lower structure on the way. Barriers have no measured values. The nearest checks against measurements follow, for r²SCAN+rVV10. The steepest slope of a uniform reversal's energy against its polarisation, in stress-free cells, against alloy films' coercive fields: 4.0 times as large on 9 values (mark 50%). This missed our marks. In clamped AlScN it's 6 times. Films switch by nuclei and moving walls. That slope's relative changes, against those of coercive fields: the changes are 39% off; 12 of 14 go the right way. This met our marks."], "members": [{"member": "AlN", "r²SCAN+rVV10": 252.5, "r²SCAN": 261.7, "PBEsol": 218.2, "LDA": 218.0, "HSE06": 249.7}, {"member": "GaN", "r²SCAN+rVV10": 486.5, "r²SCAN": 492.1, "PBEsol": 460.6, "LDA": 478.7, "HSE06": 486.6}, {"member": "Al0.75Sc0.25N", "r²SCAN+rVV10": 133.0, "r²SCAN": 142.9, "PBEsol": 98.6, "LDA": 92.7, "HSE06": 131.5}, {"member": "Al0.67Sc0.33N", "r²SCAN+rVV10": 89.2, "r²SCAN": 98.8, "PBEsol": 59.8, "LDA": 52.6, "HSE06": 88.3}], "agreement": {"margin": 2.0, "all methods": {"on_each_member's_sign": {"agree": 4, "disagree": 0}, "on_each_pair's_order": {"agree": 6, "disagree": 0}}, "r²SCAN against r²SCAN+rVV10": {"on_each_member's_sign": {"agree": 4, "disagree": 0}, "on_each_pair's_order": {"agree": 6, "disagree": 0}, "mean_difference": 8.58, "mean_absolute_difference_as_percent_of_the_mean_size": 3.6, "mean_absolute_difference_in_changes_between_members_as_percent_of_their_mean_size": 1.0}, "PBEsol against r²SCAN+rVV10": {"on_each_member's_sign": {"agree": 4, "disagree": 0}, "on_each_pair's_order": {"agree": 6, "disagree": 0}, "mean_difference": -31.0, "mean_absolute_difference_as_percent_of_the_mean_size": 12.9, "mean_absolute_difference_in_changes_between_members_as_percent_of_their_mean_size": 2.3}, "LDA against r²SCAN+rVV10": {"on_each_member's_sign": {"agree": 4, "disagree": 0}, "on_each_pair's_order": {"agree": 6, "disagree": 0}, "mean_difference": -29.8, "mean_absolute_difference_as_percent_of_the_mean_size": 12.4, "mean_absolute_difference_in_changes_between_members_as_percent_of_their_mean_size": 7.6}, "HSE06 against r²SCAN+rVV10": {"on_each_member's_sign": {"agree": 4, "disagree": 0}, "on_each_pair's_order": {"agree": 6, "disagree": 0}, "mean_difference": -1.27, "mean_absolute_difference_as_percent_of_the_mean_size": 0.6, "mean_absolute_difference_in_changes_between_members_as_percent_of_their_mean_size": 0.7}}}, {"quantity": "the barrier on the lowest free path found, in meV per formula unit", "methods_and_checks": ["DFT, from structures that the learned potential PET-MAD proposed. Each semilocal functional has its own relaxations, and any other method is a single point on those of r²SCAN+rVV10. A barrier is its top over the starting state, so it leaves out the larger climb from any lower structure on the way. On a free path the rows of atoms needn't reverse in step, so its barrier depends on the cell's size. The main method is r²SCAN+rVV10. The other methods have only the saddle that is highest in the main one. Barriers have no measured values. The nearest checks against measurements follow, for r²SCAN+rVV10. The steepest slope of a uniform reversal's energy against its polarisation, in stress-free cells, against alloy films' coercive fields: 4.0 times as large on 9 values (mark 50%). This missed our marks. In clamped AlScN it's 6 times. Films switch by nuclei and moving walls. That slope's relative changes, against those of coercive fields: the changes are 39% off; 12 of 14 go the right way. This met our marks."], "members": [{"member": "AlN", "r²SCAN+rVV10": 92.3, "r²SCAN": 88.6, "PBEsol": 90.2, "LDA": 93.6, "HSE06": 89.1}, {"member": "GaN", "r²SCAN+rVV10": 120.9, "r²SCAN": 114.7, "PBEsol": 113.4, "LDA": 121.2, "HSE06": 111.2}, {"member": "Al0.75Sc0.25N", "r²SCAN+rVV10": 77.2, "r²SCAN": 75.2, "PBEsol": 71.9, "LDA": 73.7, "HSE06": 74.0}, {"member": "Al0.67Sc0.33N", "note": "Its own record lists a doubt. In LDA no saddle was found near the free path's top, so it has no value there.", "r²SCAN+rVV10": 68.0, "r²SCAN": 65.5, "PBEsol": 64.4, "HSE06": 64.8}], "agreement": {"margin": 2.0, "all methods": {"on_each_member's_sign": {"agree": 4, "disagree": 0}, "on_each_pair's_order": {"agree": 6, "disagree": 0}}, "r²SCAN against r²SCAN+rVV10": {"on_each_member's_sign": {"agree": 4, "disagree": 0}, "on_each_pair's_order": {"agree": 6, "disagree": 0}, "mean_difference": -3.6, "mean_absolute_difference_as_percent_of_the_mean_size": 4.0, "mean_absolute_difference_in_changes_between_members_as_percent_of_their_mean_size": 7.9}, "PBEsol against r²SCAN+rVV10": {"on_each_member's_sign": {"agree": 4, "disagree": 0}, "on_each_pair's_order": {"agree": 6, "disagree": 0}, "mean_difference": -4.62, "mean_absolute_difference_as_percent_of_the_mean_size": 5.2, "mean_absolute_difference_in_changes_between_members_as_percent_of_their_mean_size": 10.3}, "HSE06 against r²SCAN+rVV10": {"on_each_member's_sign": {"agree": 4, "disagree": 0}, "on_each_pair's_order": {"agree": 6, "disagree": 0}, "mean_difference": -4.83, "mean_absolute_difference_as_percent_of_the_mean_size": 5.4, "mean_absolute_difference_in_changes_between_members_as_percent_of_their_mean_size": 11.2}, "LDA against r²SCAN+rVV10": {"on_each_member's_sign": {"agree": 3, "disagree": 0}, "on_each_pair's_order": {"agree": 3, "disagree": 0}, "mean_difference": -0.633, "mean_absolute_difference_as_percent_of_the_mean_size": 1.8, "mean_absolute_difference_in_changes_between_members_as_percent_of_their_mean_size": 11.0}}}, {"quantity": "the polarisation that reverses by the layered hexagonal structure, in μC/cm²", "methods_and_checks": ["DFT, from structures that the learned potential PET-MAD proposed. Each semilocal functional has its own relaxations, and any other method is a single point on those of r²SCAN+rVV10. The nearest checks against measurements follow, for r²SCAN+rVV10. The polarisation, against the remanent one of AlScN, AlBN, AlYN, AlGdN, GaScN and ZnMgO films: 7% off on 15 values (mark 10%); the changes are 37% off; 6 of 6 go the right way. This met our marks."], "members": [{"member": "AlN", "r²SCAN+rVV10": 135.9, "r²SCAN": 135.6, "PBEsol": 134.8, "LDA": 137.1}, {"member": "GaN", "r²SCAN+rVV10": 135.0, "r²SCAN": 134.3, "PBEsol": 134.6, "LDA": 137.4}, {"member": "Al0.75Sc0.25N", "r²SCAN+rVV10": 117.5, "r²SCAN": 117.8, "PBEsol": 116.3, "LDA": 117.4}, {"member": "Al0.67Sc0.33N", "r²SCAN+rVV10": 112.6, "r²SCAN": 113.3, "PBEsol": 111.0, "LDA": 111.4}], "agreement": {"margin": 0.3, "all methods": {"on_each_member's_sign": {"agree": 4, "disagree": 0}, "on_each_pair's_order": {"agree": 5, "disagree": 0, "too_close_to_tell": 1}}, "r²SCAN against r²SCAN+rVV10": {"on_each_member's_sign": {"agree": 4, "disagree": 0}, "on_each_pair's_order": {"agree": 6, "disagree": 0}, "mean_difference": 0.0, "mean_absolute_difference_as_percent_of_the_mean_size": 0.4, "mean_absolute_difference_in_changes_between_members_as_percent_of_their_mean_size": 5.5}, "PBEsol against r²SCAN+rVV10": {"on_each_member's_sign": {"agree": 4, "disagree": 0}, "on_each_pair's_order": {"agree": 5, "disagree": 0, "too_close_to_tell": 1}, "mean_difference": -1.07, "mean_absolute_difference_as_percent_of_the_mean_size": 0.9, "mean_absolute_difference_in_changes_between_members_as_percent_of_their_mean_size": 4.2}, "LDA against r²SCAN+rVV10": {"on_each_member's_sign": {"agree": 4, "disagree": 0}, "on_each_pair's_order": {"agree": 5, "disagree": 0, "too_close_to_tell": 1}, "mean_difference": 0.575, "mean_absolute_difference_as_percent_of_the_mean_size": 1.0, "mean_absolute_difference_in_changes_between_members_as_percent_of_their_mean_size": 13.8}}}]}